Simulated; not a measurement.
{"formula": "Yb3Cu3(TeO3)4Cl6", "space_group": "P2/c", "property": "relaxed structure and formation energy", "method": {"name": "r²SCAN+rVV10", "program": "dft", "known_error": "On layered crystals in our tests, it missed measured formation enthalpies by 0.08 eV per atom and volumes by 1.9% on average. Its competing phases and elements may have used any of our builds. Put on one zero, their energies agreed within 0.13 meV per atom in nine of ten, but about one magnetic run in fifty ended in another state."}, "notes": ["The hull is built from a list of measured and predicted phases of these elements, in the same method. Most of those were relaxed by a learned potential and then loosely by DFT, which in a few left the potential's cell as it was.", "In our tests the cohesive energies of 22 transition metals missed by 0.4 eV per atom on average, and a compound carries its elements' errors in proportion.", "The states at the Fermi level are averaged over about 0.1 eV.", "A label such as Yb1 counts that element's sites, in the structure's order.", "r²SCAN+rVV10 can give a metal moments that are too large, or that the real one lacks, and can choose the wrong order."], "caution": "Some of these results are doubtful; see the notes after them.", "values": {"formation_energy_eV_per_atom": -1.758, "energy_above_hull_meV_per_atom": 0, "cohesive_energy_eV_per_atom": 4.3, "band_gap_eV": 0.0, "states_at_fermi_level_per_eV_per_atom": 0.32, "unenhanced_sommerfeld_coefficient_mJ_per_K2_per_mol_of_atoms": 0.75, "density_g_per_cm3": 5.84, "volume_Å3_per_atom": 16.49, "magnetic_order": "antiferromagnetic", "kind_of_order_is_decided_in_this_method": false, "net_moment_μB_per_formula_unit": 0.0, "dimensions_of_bonding": 3, "is_polar": false, "nearest_neighbours_Å": {"Te–O": 1.88, "Cu–O": 1.97, "Cu–Cl": 2.18, "Yb–O": 2.21}, "neighbours": {"Yb1 and Yb2": "8 O at 2.21 to 2.75 Å", "Cu1": "4 Cl (2 at 2.18 and 2 at 2.47 Å, the nearest two 133° apart) [CuCl₄, with angles of 91, 103, 110 and 133°]", "Cu2": "3 O (1 at 1.97, 1 at 1.99 and 1 at 2.32 Å, the nearest two 96° apart) and 2 Cl at 2.27 and 2.43 Å [CuO₃Cl₂ square pyramid]", "Te1 and Te2": "3 O at 1.88 to 1.95 Å and 1 Cl at 2.81 to 2.91 Å [TeO₃ trigonal pyramid]", "Cl1": "1 Cu at 2.27 Å and 1 Te at 2.81 Å (Cu–Cl–Te 81°)", "Cl2": "2 Cu at 2.43 and 2.47 Å (160° apart) and 1 Te at 2.91 Å", "Cl3": "1 Cu at 2.18 Å", "O1, O2 and O3": "1 Te at 1.88 to 1.89 Å and 2 Yb at 2.21 to 2.32 Å", "O4": "1 Te at 1.92 Å, 2 Yb at 2.29 and 2.30 Å and 1 Cu at 2.32 Å", "O5 and O6": "1 Te at 1.94 to 1.95 Å, 1 Cu at 1.97 to 1.99 Å (Te–O–Cu 115 to 116°) and 2 Yb at 2.47 to 2.75 Å"}, "shortest_distances_of_other_pairs_Å": {"Yb–Cu": 3.46, "Yb–Yb": 3.58, "Cu–Cu": 3.66}, "lowest_mixture_of_other_formulas": [{"formula": "Yb2Cu3(TeO3)4Cl4", "space_group": "P-1", "share_of_atoms": 0.446, "formation_energy_eV_per_atom": -1.584, "structure_is_from": "the Materials Project"}, {"formula": "Yb(TeO3)Cl", "space_group": "Pnma", "share_of_atoms": 0.429, "formation_energy_eV_per_atom": -2.192, "structure_is_by_analogy": true}, {"formula": "Cu3Cl4", "space_group": "I-42m", "share_of_atoms": 0.125, "formation_energy_eV_per_atom": -0.725, "structure_is_from": "OQMD"}], "energy_above_that_mixture_meV_per_atom": -21}, "structure": {"cell": {"a": 13.223, "b": 5.455, "c": 16.184, "beta": 127.71}, "sites": [["Yb", "2e", 0, 0.1881, 0.25], ["Yb", "4g", 0.0088, 0.2904, 0.5895], ["Cu", "2f", 0.5, 0.5235, 0.25], ["Cu", "4g", 0.25, 0.1416, 0.5136], ["Te", "4g", 0.2229, 0.1619, 0.1763], ["Te", "4g", 0.225, 0.3643, 0.8825], ["Cl", "4g", 0.37, 0.2017, 0.4583], ["Cl", "4g", 0.3868, 0.2054, 0.1137], ["Cl", "4g", 0.3709, 0.3176, 0.7764], ["O", "4g", 0.1082, 0.3999, 0.0786], ["O", "4g", 0.112, 0.509, 0.246], ["O", "4g", 0.1135, 0.0204, 0.2014], ["O", "4g", 0.1149, 0.115, 0.872], ["O", "4g", 0.1424, 0.4207, 0.4213], ["O", "4g", 0.1453, 0.0589, 0.5582]], "relaxed_in": "r²SCAN+rVV10", "before_relaxation": {"source": "a calculated one from the Materials Project", "space_group": "P2/c", "cell": {"a": 13.912, "b": 5.634, "c": 16.549, "beta": 125.29}, "sites": [["Yb", "2e", 0, 0.1593, 0.25], ["Yb", "4g", 0.0139, 0.3136, 0.5931], ["Cu", "2f", 0.5, 0.687, 0.25], ["Cu", "4g", 0.2435, 0.1348, 0.5063], ["Te", "4g", 0.2073, 0.1539, 0.1641], ["Te", "4g", 0.2072, 0.3817, 0.8724], ["Cl", "4g", 0.3584, 0.1944, 0.4567], ["Cl", "4g", 0.3694, 0.1486, 0.1026], ["Cl", "4g", 0.3706, 0.3287, 0.7765], ["O", "4g", 0.1065, 0.3839, 0.0735], ["O", "4g", 0.108, 0.4903, 0.2453], ["O", "4g", 0.11, 0.0062, 0.1936], ["O", "4g", 0.1117, 0.14, 0.871], ["O", "4g", 0.1468, 0.3916, 0.4249], ["O", "4g", 0.1544, 0.0825, 0.558]]}}, "notes_on_the_results": {"notes": ["DFT reaches this structure both by itself and after a learned potential has taken the relaxation's first steps. No distortion of lower symmetry was looked for, except any that an order of spins or orbitals brings, so the crystal may be unstable against one.", "The crystal's relaxation moved far from the starting structure.", "Through its 8 O, Yb1 shares edges with 4 Yb, 2 Cu and 2 Te, and corners with 4 Te. Through its 8 O, Yb2 shares edges with 4 Yb, 1 Cu and 3 Te, and corners with 2 Cu and 2 Te. Through its 4 Cl, Cu1 shares corners with 2 Cu (Cu–Cl–Cu 160°) and 2 Te. Through its 2 Cl and 3 O, Cu2 shares edges with 2 Yb and 2 Te, and corners with 2 Yb, 1 Cu (Cu–Cl–Cu 160°) and 1 Te. Through its 1 Cl and 3 O, each Te shares edges with 2 Yb and 1 Cu, and corners with 2 Yb and 1 Cu.", "The crystal's strongest bonds, judged by their lengths, formed layers before its relaxation, and now form a three-dimensional network. A bond that joins them, Cu–Cl, has shortened from 3.65 to 2.47 Å.", "The formation energy is relative to fcc Yb, fcc Cu, trigonal Te, Cl₂ molecules and O₂ molecules.", "r²SCAN binds trivalent Yb too weakly, by about 0.6 eV for each Yb atom beyond its usual error, and divalent YbCl₂ by 0.4, in our tests against measurement. It also puts Yb's filled 4f levels too high, which narrows the gap of a compound of divalent Yb or closes it. r²SCAN binds monovalent Cu in oxides too weakly against divalent Cu and the metal, by about 0.1 eV for each Cu atom in our test against measurement. So it makes Cu₂O unstable against CuO and Cu, though the real one is stable. r²SCAN binds monovalent Cu in halides too weakly against divalent Cu and the metal, by 0.3 to 0.5 eV for each Cu atom in our tests against measurement. So it makes the real CuCl, CuBr and CuI unstable, and halides with less Cu too stable.", "The magnetic order is undecided, since the lowest states are too close to rank with confidence.", "Any gap is under 0.05 eV. Its Fermi level lies about 0.1 eV below a gap of about 0.7 eV, with 6 holes between them for every 56 atoms.", "Its bands and formation energy have no values with spin–orbit coupling, since the further runs for that didn't find the crystal's magnetic state again. Those runs have no gap, with the coupling or without it.", "With an open 4f shell on Yb, the crystal may really have a gap: in our tests r²SCAN left none in NaYbS₂, to which HSE06 gave 2.2 eV."]}, "run_times": {"relaxation_and_ground_state": ["The learned potential PET-MAD, first guess at the structure, which DFT may not use (56 atoms): 23 s on 4 vCPUs (Intel Xeon).", "r²SCAN+rVV10 single point, 80 runs: from 16 s (56 atoms, 24 k-points, light settings) to 17 min (56 atoms, 90 k-points, spin-polarised) on 16 vCPUs, summing to 2.1 h.", "r²SCAN+rVV10 relaxation, 5 runs (spin-polarised): from 31 s (56 atoms, 18 k-points, 2 steps) to 13 min (112 atoms, 24 k-points, 13 steps) on 16 vCPUs, summing to 27 min.", "r²SCAN+rVV10 single point with band energies (56 atoms, 90 k-points, bands at 98 k-points, spin-polarised): 7.0 min on 16 vCPUs (AMD EPYC).", "r²SCAN+rVV10 single point with density of states, with its SCF unconverged (56 atoms, 30 k-points, 240-point k-mesh for the density of states, spin-polarised): 15 min on 16 vCPUs (AMD EPYC).", "r²SCAN+rVV10 single point with density of states (56 atoms, 30 k-points, 240-point k-mesh for the density of states, spin-polarised): 30 min on 32 vCPUs (AMD EPYC).", "r²SCAN+rVV10+SOC single point with density of states (56 atoms, 30 k-points, 240-point k-mesh for the density of states): 5.5 h on 16 vCPUs (AMD EPYC).", "Together these used 151 vCPU-hours."]}}